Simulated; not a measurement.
{"title": "A matched pair for the selective deposition of HfO₂: Hf(MeCp)₂Me(OMe), with no inhibitor, on Cu(111) and on bare Al₂O₃", "precursor": "Hf(MeCp)₂Me(OMe) [methoxo(methyl)bis(methylcyclopentadienyl)hafnium]", "series": ["Selective deposition: each precursor, with no inhibitor, on two surfaces. The first is bare Cu(111), and the second is bare amorphous Al₂O₃", "Selective deposition: Hf(MeCp)₂Me(OMe) [methoxo(methyl)bis(methylcyclopentadienyl)hafnium], with no inhibitor, on two surfaces. The first is bare Cu(111), and the second is each member in turn"], "method": "Plane-wave PAW DFT, on periodic slabs. Learned potentials quenched any glass and proposed the poses and paths, and r²SCAN+rVV10 refined the lowest, so it gives the structures, bond lengths and charges. The other functionals' energies are single points on those structures, with hybrids only where the slab has a gap. A lower pose or path may exist, and only a few sorts of first reaction were searched.", "known_errors": "Such calculations failed our test of whether they predict a measured selectivity. A kinetic rule, which we fixed beforehand, turned their energies into a call of growth on one surface, on the other, or with no selectivity. It was right for 22 of 50 published cases (44%), where always saying “no selectivity” is right for 25. Of the 25 selective cases it got 6 and had 3 backwards, and it called 9 of the other 25 selective. Where all the functionals agreed it was right for 19 of 38. On 24 further cases it got 11, as does that same guess. This tests the slabs, the energies and that rule together, and says nothing of any one energy's accuracy. The simpler comparisons of rates that are given here weren't tested themselves, and neither they nor the methods' agreement should be read as a forecast of whether or where a film grows. Each surface is one small, ideal patch, which is taken to stay as it is. A rate is that of the most reactive site that was found, however scarce, so a face with few such sites can seem as reactive as one with many. Steps, grain boundaries, dirt, later reactions, the precursor's decomposition in the gas and the growth of nuclei are left out, so a ratio of first steps' rates isn't a film's selectivity. This method's transition states missed our check against measurements: r²SCAN+rVV10 put 18 of 19, mostly of small molecules on silicon and metals, lower against the gas than experiments do, and was off by 0.38 eV on average (76% of their mean size, or 3.7 decades in a rate at 250 °C), and rev-vdW-DF2 by 0.30 eV (59%). A second check judged r²SCAN+rVV10's mean errors by pass marks that we fixed beforehand. Its measurements are mostly of small molecules, and its desorptions mostly of weakly bound ones, near 200 K. The 55 free-energy barriers to desorption from metals were 22% off, mostly too high, which passes, but is no better than guessing one value for all (rev-vdW-DF2 was 30% off, mostly too low, and misses). Without Au and Ag r²SCAN+rVV10's error is 32%, which would miss. The 31 on bare oxides and graphite were 18% off, which passes (rev-vdW-DF2 was 29% off, and misses). The 20 prefactors of desorption were 1.5 decades off, mostly too high, which only just passes, but is no better than guessing one value for all. The 16 free-energy barriers to a first reaction on metals were 26% off, mostly too low, which misses (rev-vdW-DF2 was 26% off, mostly too low, and misses). The 14 free-energy barriers to a layer's decomposition on metals were 51% off, mostly too high, which misses, and is no better than guessing one value for all (rev-vdW-DF2 was 50% off, and misses). The worst was four times too high, in a perfect layer that left its fragments no free site, and 3 more layers gave no value. The 10 chances that a precursor reacts at a collision were 4.2 decades off, too high in 8, which misses, and is no better than guessing one value for all (rev-vdW-DF2 was 4.0 decades off, too high in 8, and misses). About half of those references are our estimates from the dose that saturates a face, whereas the calculation is for its best site. The 12 chances that H₂ or CH₄ reacts at a collision with a metal were 1.6 decades off, too high in 12, which passes (rev-vdW-DF2 was 1.0 decades off, too high in 10, and passes). The 43 full layers' densities were 27% off, which misses. On metals the outcome was right for 42 of 43 molecules that react on heating, and 18 of 27 that leave whole, which misses. Another 5 of its slowest cases hadn't ended. No rate was checked for a precursor of Mo, Ru or Hf, on a native oxide, or for any precursor on a layer. ", "definitions": "Energies are electronic ones, in eV, with no zero-point term. A binding energy, a top and a reaction energy count from the surface and the molecule apart, and are negative where they lie lower. A reaction's top is its highest saddle, or what stands in for one, and its products may lie higher still. Its barrier is that top above the whole molecule's bound state, as it's given. No barrier was searched between that state and the gas or a path's start, so the desorption barrier is taken as the binding's size. A reaction's values are those of the site where its path was followed, and its product may lie lower at another. A table of the fastest reaction's rates takes each method's own fastest at each temperature. A star marks what is bound to the surface, and ·H a molecule or ligand that has taken up a hydrogen.", "rates": {"about": "Rates are by transition-state theory, from each named method's energies on r²SCAN+rVV10's structures, with a value for each temperature. The spread is the range of the methods' logarithms. rev-vdW-DF2 and optB88-vdW are close kin, so their agreement shows little. Gases are ideal, with their translation, rigid rotation, symmetry number and spin. Calculated vibrations are r²SCAN+rVV10's harmonic ones, of the whole molecule and of the surface's light atoms that it engages. A small imaginary one counts as real, and any under 50 cm⁻¹ is raised to that. Estimated vibrations come from a rule of ours, which turns a gas's rigid motions into soft vibrations and is fitted to calculated ones, so their prefactors are only typical ones. On 919 calculated states, most of them outside that fit, it misses the free energy's thermal part by 12% on average (about 13-fold in a rate at 280 °C), and by far more with bulky ligands, so it's shifted to match a like calculated state where there is one. Every site is taken to cover 0.2 nm², to match the calculated one, to ignore its neighbours and to trap each molecule that strikes it while it's empty. Desorption follows from that by detailed balance. “At once” marks a constant over kT/h, about 10¹³ s⁻¹, where this theory fails and no spread is given. A reaction's rate is how fast an unreacted site is converted for good, if that were its only reaction. A product can fall back until its by-product leaves, or until a further step uses it up, which is assumed to take a second. Only the time that a site spends unreacted is counted, so a rate can exceed that step's. A reaction with no barrier, whose product lies below the bound molecule, is taken straight from the gas, with no wait as that molecule, so its rate is an upper limit. An H atom that splits off an arriving molecule on a metal is assumed not to return. The rate includes the wait for a molecule, so it can't exceed the collisions, and methods that all reach that limit may still differ on the barrier. Tunnelling, other conformers and a weakly bound molecule's free gliding are left out, so the spread isn't the whole error. These are single steps on an ideal face, and not rates of growth.", "celsius": [150, 250, 350], "pressures_Pa": {"precursor": 10}}, "surfaces": {"Cu(111)": {"is": "bare Cu(111)", "work_function_eV": {"r²SCAN+rVV10": 4.94}}, "bare Al₂O₃": {"is": "bare amorphous Al₂O₃", "note": "This is one patch of 1.1 nm² of one glass, whose sites differ from each other and from other patches'.", "slab's_band_edges_from_the_vacuum_eV": {"r²SCAN+rVV10": {"highest_filled": -7.2, "lowest_empty": -2.87}, "HSE06-D3(BJ)": {"highest_filled": -8.03, "lowest_empty": -2.64}}}}, "precursor_on_the_clean_surfaces": {"Cu(111)": {"cell": "1.48 nm², 108 atoms before the gas, 3×3 k-points and 540 eV", "whole_molecule": {"held_by": "no bond or hydrogen bond, going by distances", "shortest_distances_Å": {"its H to the face's Cu": 1.98}, "bader_charge_of_the_bound_molecule_e": 0.03, "binding_energy_eV": {"r²SCAN+rVV10": -1.19, "rev-vdW-DF2": -0.87, "optB88-vdW": -1.08, "spread": "0.32 eV (27%)"}, "vibrations": "calculated", "desorption": {"log10_prefactor_per_second_at_250_C": 18.1, "log10_rate_constant_per_second": {"r²SCAN+rVV10": [4.6, 7.2, 9.0], "rev-vdW-DF2": [8.3, 10.2, 11.5], "optB88-vdW": [5.9, 8.3, 9.8], "spread": [3.7, 3.0, 2.5]}}}, "fastest_reaction_by_r²SCAN+rVV10_at_250_C": {"equation": "Hf(MeCp)₂Me(OMe) → C₁₄H₁₉HfO* + H*, by C–H scission", "doubts": ["Some of these results are doubtful; see the notes after them."], "sort": "scission of one of its C–H bonds", "lengths_at_its_top_Å": {"C–H, parting": 1.7}, "bader_charge_of_the_gas's_atoms_at_its_end_e": -0.62, "barrier_eV": {"r²SCAN+rVV10": 1.13, "rev-vdW-DF2": 1.34, "optB88-vdW": 1.42, "spread": "0.29 eV (26%)"}, "reaction_energy_eV": {"r²SCAN+rVV10": -1.23, "rev-vdW-DF2": -0.53, "optB88-vdW": -0.6, "spread": "0.70 eV (57%)"}, "vibrations": "calculated", "log10_prefactor_per_second_at_250_C": 10.9, "notes_on_the_results": {"doubts": ["By r²SCAN+rVV10 at 250 °C its H could return within a second, so its rate holds only if that H is carried off.", "Its reaction energy is that of a lower form of the product, to which no way was calculated."]}}, "log10_rate_of_the_fastest_reaction_per_site_per_second": {"r²SCAN+rVV10": [-1.3, -1.9, -2.1], "rev-vdW-DF2": [-7.6, -6.8, -6.2], "optB88-vdW": [-6.1, -5.6, -5.2], "spread": [6.3, 4.9, 4.1]}, "other_reactions": [{"equation": "Hf(MeCp)₂Me(OMe) → Hf(MeCp)₂(OMe)* + Me*", "doubts": ["Some of these results are doubtful; see the notes after them."], "r²SCAN+rVV10": {"reaction_energy_eV": -1.2}, "notes_on_the_results": {"doubts": ["Its top is a constrained structure, and no saddle.", "At 250 °C its product mostly falls back."]}}]}, "bare Al₂O₃": {"cell": "1.11 nm², 99 atoms before the gas, 1×1 k-points and 540 eV", "doubts": ["Some of these results are doubtful; see the notes after them."], "whole_molecule": {"held_by": "1 bond between its O and the face's Al and 1 bond between its Hf and the face's O", "shortest_distances_Å": {"its O to the face's Al": 1.77, "its Hf to the face's O": 2.19}, "its_most_stretched_bond": "Hf–O, by 20%", "bader_charge_of_the_bound_molecule_e": -0.1, "binding_energy_eV": {"r²SCAN+rVV10": -2.82, "rev-vdW-DF2": -2.49, "optB88-vdW": -2.86, "HSE06-D3(BJ)": -3.01, "ωB97M-V": -3.0, "spread": "0.52 eV (18%)"}, "vibrations": "calculated", "desorption": {"log10_prefactor_per_second_at_250_C": 20.8, "log10_rate_constant_per_second": {"r²SCAN+rVV10": [-11.1, -5.0, -0.8], "rev-vdW-DF2": [-7.2, -1.8, 1.8], "optB88-vdW": [-11.6, -5.3, -1.2], "HSE06-D3(BJ)": [-13.4, -6.9, -2.4], "ωB97M-V": [-13.3, -6.8, -2.3], "spread": [6.2, 5.1, 4.2]}}}, "fastest_reaction_by_r²SCAN+rVV10_at_250_C": {"equation": "Hf(MeCp)₂Me(OMe) → Hf(MeCp)₂(OMe)* + Me*", "doubts": ["Some of these results are doubtful; see the notes after them."], "sort": "scission of its Hf–Me bond", "bader_charge_of_the_gas's_atoms_at_its_end_e": -0.11, "reaction_energy_eV": {"r²SCAN+rVV10": -2.9, "rev-vdW-DF2": -2.57, "optB88-vdW": -2.94, "HSE06-D3(BJ)": -3.06, "ωB97M-V": -3.08, "spread": "0.51 eV (18%)"}, "vibrations": "calculated", "notes_on_the_results": {"doubts": ["No barrier was found on the path to its product, so its rate is an upper limit."]}}, "log10_rate_of_the_fastest_reaction_per_site_per_second": {"r²SCAN+rVV10": [4.1, 4.1, 4.0], "rev-vdW-DF2": [4.1, 4.1, 2.9], "optB88-vdW": [4.1, 4.1, 4.0], "HSE06-D3(BJ)": [4.1, 4.1, 4.0], "ωB97M-V": [4.1, 4.1, 4.0], "spread": [0.0, 0.0, 1.1]}, "notes_on_the_results": {"doubts": ["The bound molecule has a bond far longer than in the gas (Hf–O, by 20%), so it's only loosely called whole."]}}}, "comparison": {"about": "These are calculated steps on ideal slabs, and no forecast of whether or where a film grows, even where the methods agree. A rule that we built on such steps called 22 of 50 published cases of selective deposition rightly (44%), where always saying “no selectivity” gets 25. What follows comes from the same states as the rates above. The precursor's uptake is how often an empty site gains it for at least a second. Where the bound molecule stays that long, every collision is assumed to count, less any that a calculated saddle before that state turns back. Otherwise it's the collisions times the chance of its likeliest reaction that leaves its central atom there. It has a range where a product can fall back or carry that atom off, or where the whole molecule, if it ignored its neighbours, would fill most sites but leaves within a second, as the further step that uses that state up takes a second or no time. Where r²SCAN+rVV10 has a by-product leave within that second, its calculated exit is the further step, and gives no range.", "log10_of_the_precursor's_uptake_on_Cu(111)_over_that_on_bare Al₂O₃": {"r²SCAN+rVV10": ["-5.3 to -0.1", "-5.9 to -0.9", "-6.1 to -1.9"], "rev-vdW-DF2": ["-11.7 to -3.4", "-10.9 to -4.2", "-10.3 to -3.5"], "optB88-vdW": ["-10.3 to -2.1", "-9.7 to -3.1", "-9.3 to -3.7"], "spread": [6.4, 5.0, 4.2]}, "at_250_C": "By r²SCAN+rVV10, on Cu(111) the precursor is taken up by reacting (Hf(MeCp)₂Me(OMe) → C₁₄H₁₉HfO* + H*, by C–H scission), at about 10^-2 s⁻¹, or at very roughly 10^3 s⁻¹ if the product of another path (Hf(MeCp)₂Me(OMe) → Hf(MeCp)₂(OMe)* + Me*), which can fall back, is used up at once. On Cu(111) that holds only if the H that it loses doesn't return. On bare Al₂O₃ the precursor binds by 2.8 eV and stays, and is assumed to be taken up at every collision, which is an upper limit, as any barrier on its way in is left out. On bare Al₂O₃ its bound state already has a bond far longer than in the gas, and so is partly reacted. Its calculated uptake is left undecided between the two by r²SCAN+rVV10, but at least tenfold faster on bare Al₂O₃ by rev-vdW-DF2 and optB88-vdW."}, "run_times": {"about": "Measured hours of all the calculations that this pair draws on, most of which other records share. A card is a GPU.", "programs": ["dft", "dft", "PET-MAD-S 1.6.0", "dft-python", "simple-dftd3 1.7"], "r²SCAN+rVV10": {"core_hours": 1637.74}, "rev-vdW-DF2": {"core_hours": 71.26}, "optB88-vdW": {"core_hours": 58.78}, "HSE06-D3(BJ)": {"core_hours": 3.97}, "ωB97M-V": {"core_hours": 16.82, "card_hours": 0.01}, "searches, and other runs": {"core_hours": 228.04, "card_hours": 0.06}}}